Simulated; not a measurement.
{"formula": "SrCl2", "space_group": "Fm-3m", "property": "the elastic constants, and the bulk, shear and Young's moduli", "method": {"name": "small strains, starting from the crystal as relaxed in vdW-DF3-opt2", "program": "VASP 6.6.1", "run_in": "vdW-DF3-opt2", "as_run": ["VASP strained the relaxed crystal, in vdW-DF3-opt2."], "in_general": "The cell is strained slightly along each independent direction, its atoms are relaxed, and the elastic constants are read from the stresses, in the ground state's own method and magnetic order. The moduli are Hill's means for a dense polycrystal at 0 K. They say how a perfect crystal gives at first, and nothing of when it yields or breaks. Our DFT code, VASP or ABINIT gives the forces and stresses, and our own scripts fit the constants to them. Outside our DFT code they also relax the atoms, and they correct VASP's stress for its cutoff."}, "notes": ["VASP strained the relaxed crystal, in vdW-DF3-opt2."], "structure": {"cell": {"a": 6.934}, "sites": [["Sr", "4a", 0, 0, 0], ["Cl", "8c", 0.25, 0.25, 0.25]], "relaxed_in": "vdW-DF3-opt2", "starting_structure": "a measured one from the Crystallography Open Database"}, "values": {"bulk_modulus_in_GPa": 39, "shear_modulus_in_GPa": 15, "Young's_modulus_in_GPa": 40}, "notes_on_the_results": {"notes": ["Elastic constants in GPa (atoms relaxed under strains of about 1%): C₁₁ = 74.8, C₁₂ = 20.9, C₄₄ = 9.8.", "A polycrystal, by Hill's mean: bulk modulus 38.9 GPa, shear modulus 14.9 GPa, Young's modulus 39.7 GPa, Poisson's ratio 0.33."]}, "run_times": {"this_calculation": ["The learned potential PET-OMat, finite-difference Hessian to precondition DFT's relaxation, 2 runs (3 atoms): 8 to 9 s each on 4 vCPUs (AMD EPYC).", "VASP, vdW-DF3-opt2 relaxation in a fixed cell for the elastic constants, 2 runs (3 atoms, 6×6×6 k-mesh, 2 steps): 34 to 44 s each on 16 vCPUs (AMD EPYC).", "Together these used 22 vCPU-minutes."]}}